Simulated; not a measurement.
{"material": "amorphous SiO₂/largely crystalline HfO₂ with an oxide layer of In, at 10.9×10¹⁴ cations/cm²", "family": "thinner and thicker dipole layers between amorphous silica and largely crystalline hafnia", "design": {"dopant": "In", "codopant": null, "share": 50, "cations": 12}, "added_cations_1e14_per_cm2": {"In": 10.88}, "method": "Learned potentials made this structure. NEP89 quenched the two films, and PET-MAD relaxed them, and then, with every mass set to 25 u, melted the middle of the stack at 5000 K, held it at 3200 K for 4.5 ps, cooled it to 1400 K in 9 ps and then to 100 K, and relaxed it. r²SCAN at 500 eV (PAW, Γ point, dipole correction) then relaxed it for up to 12 steps, towards 0.12 eV/Å. Atoms tagged 0 stayed where the potentials put them, and those tagged 2 moved as one body. The undoped stacks' and crystalline oxides' values were calculated beforehand in the DFT code, with the same PAW files. A threshold shift is the vacuum step of a blank, which is the same stack with a layer of HfO₂, less this stack's. The blank's layer has as many cations as this one. What HSE06 adds to the blank is taken from a blank with eight. No cell was tested for whether bonds still join the silica to the hafnia.", "check_against_measurements": "At this dose the method failed its check. With La, Al and Y, mean shifts from the blank were 0.37 V off, where predicting no shift gives 0.29, though the three came out in the measured order. From the stack with no layer, which wasn't the check's zero, they were 0.20 V off. The measured values were interpolated or scaled from other doses, and the other elements and quantities are unchecked at this one. No measured shift was compared for In.", "limits": "There is no silicon channel, gate metal or fixed charge, and the layer was put at the interface by hand. The potentials have no explicit long-range electrostatics. PET-MAD's energies favour large dipoles more than r²SCAN's do, so it probably exaggerates differences between layers. The slab's free faces can set its gap. The melt's height is fixed by an assumed volume for each oxide, which the added thickness mostly repeats.", "note": "This is one small glass. Its step scatters from glass to glass by 0.6 to 1.2 V, depending on the layer, so only the mean of many is a prediction. A state's shares are as the DFT code divides it among the atoms, and another division would give other shares.", "zero_of_the_shifts": "The blank only adds HfO₂ to HfO₂, which should shift nothing, yet its vacuum step lies 0.41 ± 0.05 V from that of the stack with no layer, for an unknown cause. So the zero of these shifts is unsure by about that much, and those from the blank were mostly more negative than the measured ones. This layer's mean shift is negative from the blank and positive from the stack with no layer, so the calculation doesn't show which way it moves a threshold.", "threshold_shift_of_all_cells_V": {"mean": -0.212, "standard_error": 0.07, "cells": 126, "mean_from_the_stack_with_no_layer": 0.197}, "r2SCAN": {"vacuum_step_hafnia_less_silica_eV": -0.98, "slab_gap_eV": 2.525, "highest_filled_state_shares": {"Si": 0.0, "O": 0.95, "Hf": 0.04, "In": 0.0}, "lowest_empty_state_shares": {"Si": 0.03, "O": 0.57, "Hf": 0.02, "In": 0.38}, "threshold_shift_V": -0.625, "largest_force_left_eV_per_angstrom": 0.088, "dopants": {"In": {"effective_coordination_number": 4.66, "oxygen_bond_angstrom": 2.117, "share_of_its_oxygens_on_Si": 0.55, "share_of_its_oxygens_on_Hf": 0.5}}, "Si_O_Si_bridges": 37, "oxygens_on_one_Si": 22, "O_O_bonds": 0}, "structure_from_the_learned_potentials": {"cell_angstrom": [10.5, 10.5, 30.0], "elements": "Si Si Si O Si O Si O O O O Si Si Si Si O O Si O Si Si O O Si O Si O O Si O O Si O Si O Si Si O Si Si Si O O O O O O O O Si O O O O Si O O O O O O O O O O O O O O O O O O Hf Hf O O O O O O O O O Hf O O O O O O O O Hf O O O Hf O Hf O O Hf O Hf Hf Hf O O O Hf O O Hf Hf O O Hf O O Hf Hf O O O Hf Hf O O Hf Hf O Hf O O O O Hf Hf O O Hf O O O In O O O O In O O In O In In In In In O O In In O O O O In In O O O O", "tags": "101111000111011101011101101001101000010001110000010101001001000001010111211112112111222122212111221211221122222222112222112121111211212112121221111111111111111111111111111111", "positions_angstrom": [[1.825, 8.021, 14.647], [4.583, 10.281, 6.013], [4.448, 6.851, 10.494], [7.289, 4.191, 14.675], [6.452, 9.043, 15.99], [8.297, 3.671, 9.984], [7.96, 3.932, 8.399], [3.571, 0.845, 5.255], [2.392, 4.998, 7.517], [1.391, 2.352, 12.266], [5.806, 6.828, 9.554], [8.685, 5.96, 11.911], [2.43, 1.911, 5.772], [0.14, 1.773, 15.351], [4.648, 2.277, 10.403], [3.474, 1.23, 13.318], [4.439, 0.126, 7.616], [2.907, 2.668, 12.706], [9.932, 1.533, 7.272], [7.462, 3.394, 11.36], [8.245, 2.894, 14.243], [4.562, 8.297, 11.247], [4.771, 2.489, 8.794], [9.14, 9.965, 10.75], [3.772, 3.135, 11.422], [3.667, 1.329, 8.418], [3.158, 6.605, 9.561], [2.744, 3.464, 5.344], [8.448, 7.494, 6.57], [7.488, 8.97, 14.737], [10.24, 1.672, 16.907], [3.612, 7.319, 6.3], [3.078, 3.885, 13.788], [7.721, 10.218, 5.832], [0.664, 5.128, 5.651], [2.115, 6.365, 8.349], [6.062, 6.389, 8.039], [10.23, 0.45, 14.497], [2.249, 4.91, 5.892], [8.604, 1.15, 8.125], [9.87, 1.815, 5.668], [9.821, 3.091, 14.698], [9.967, 8.769, 10.039], [8.941, 6.453, 10.368], [9.361, 3.34, 5.33], [0.924, 1.578, 5.203], [7.606, 2.42, 7.94], [9.434, 7.773, 7.848], [8.337, 8.736, 5.53], [9.872, 7.324, 9.337], [4.711, 6.505, 7.178], [6.162, 2.482, 10.993], [7.852, 10.403, 7.444], [5.506, 7.085, 13.879], [9.651, 4.77, 6.074], [9.295, 4.494, 7.646], [0.692, 6.444, 9.095], [6.132, 10.405, 5.486], [3.072, 6.178, 5.244], [7.383, 4.946, 11.904], [4.128, 8.732, 5.714], [7.008, 7.414, 7.264], [8.808, 6.131, 5.74], [6.715, 4.896, 8.028], [2.352, 7.602, 7.31], [9.912, 5.364, 12.746], [8.712, 0.802, 5.088], [3.593, 0.952, 10.041], [2.51, 1.845, 7.399], [8.929, 0.681, 9.675], [4.57, 5.656, 11.534], [1.723, 1.918, 15.14], [8.628, 1.791, 24.838], [3.609, 6.869, 20.21], [8.721, 0.008, 20.779], [2.017, 2.908, 17.933], [2.118, 2.031, 20.561], [8.598, 3.542, 22.884], [4.361, 2.102, 15.99], [1.815, 7.815, 19.958], [0.943, 8.777, 24.912], [10.286, 3.491, 19.234], [1.279, 4.94, 16.245], [4.508, 5.335, 21.313], [4.752, 5.279, 23.368], [8.631, 8.783, 24.848], [8.595, 0.03, 22.892], [8.576, 7.199, 19.573], [5.872, 3.533, 23.072], [3.382, 1.784, 24.85], [8.601, 7.041, 22.882], [9.962, 1.73, 21.293], [0.628, 7.036, 23.083], [3.322, 3.66, 20.8], [4.559, 3.534, 19.262], [9.814, 5.331, 21.302], [3.384, 8.774, 24.838], [7.342, 7.032, 24.464], [7.313, 4.669, 20.457], [10.008, 5.287, 23.369], [7.177, 9.354, 20.531], [3.181, 5.813, 18.363], [7.336, 3.537, 24.464], [3.349, 7.013, 22.89], [7.234, 6.551, 20.842], [3.333, 0.23, 20.723], [10.008, 8.782, 23.381], [3.342, 0.036, 22.893], [3.343, 3.524, 22.884], [3.382, 5.27, 24.844], [10.008, 1.785, 23.376], [0.941, 1.785, 24.906], [0.938, 5.285, 24.902], [7.339, 0.034, 24.472], [1.887, 8.931, 17.969], [9.438, 0.547, 18.99], [0.62, 3.535, 23.086], [2.093, 0.031, 24.482], [6.192, 8.78, 24.896], [0.621, 0.032, 23.098], [8.918, 3.466, 20.745], [5.818, 2.112, 19.552], [6.187, 5.284, 24.894], [6.879, 2.42, 17.822], [8.628, 5.291, 24.835], [1.39, 4.799, 18.375], [3.494, 0.421, 15.314], [0.183, 7.949, 14.543], [5.713, 6.994, 19.71], [2.091, 7.027, 24.475], [0.046, 7.037, 20.467], [0.125, 6.286, 18.561], [4.751, 1.784, 23.374], [4.636, 4.943, 15.824], [6.189, 1.79, 24.897], [4.762, 0.435, 19.217], [4.218, 8.85, 21.092], [4.76, 8.778, 23.372], [0.761, 1.671, 18.987], [5.867, 0.034, 23.088], [9.942, 8.838, 21.253], [2.092, 3.531, 24.473], [5.874, 7.029, 23.073], [2.421, 10.454, 16.854], [2.19, 6.646, 13.851], [9.156, 7.348, 17.523], [1.804, 10.384, 19.432], [8.124, 7.226, 12.844], [1.983, 5.135, 20.393], [7.122, 9.719, 17.339], [6.035, 3.239, 16.112], [8.148, 2.613, 12.639], [2.462, 7.808, 16.144], [6.285, 8.302, 12.291], [7.528, 1.865, 20.564], [8.306, 0.985, 17.253], [2.846, 3.566, 15.949], [1.346, 0.452, 12.917], [4.002, 5.708, 13.447], [9.227, 9.226, 13.684], [10.159, 10.203, 12.023], [5.08, 9.74, 15.557], [0.167, 5.631, 14.628], [7.203, 6.358, 14.755], [7.803, 9.592, 11.619], [10.488, 8.847, 17.508], [3.925, 8.268, 18.37], [8.921, 6.186, 15.851], [4.243, 6.762, 16.867], [5.715, 9.064, 19.164], [6.256, 7.466, 16.507], [2.34, 9.458, 14.062], [7.608, 1.759, 15.241], [4.59, 1.838, 21.307]]}, "structure_after_r2SCAN": {"cell_angstrom": [10.5, 10.5, 30.0], "elements": "Si Si Si O Si O Si O O O O Si Si Si Si O O Si O Si Si O O Si O Si O O Si O O Si O Si O Si Si O Si Si Si O O O O O O O O Si O O O O Si O O O O O O O O O O O O O O O O O O Hf Hf O O O O O O O O O Hf O O O O O O O O Hf O O O Hf O Hf O O Hf O Hf Hf Hf O O O Hf O O Hf Hf O O Hf O O Hf Hf O O O Hf Hf O O Hf Hf O Hf O O O O Hf Hf O O Hf O O O In O O O O In O O In O In In In In In O O In In O O O O In In O O O O", "tags": "101111000111011101011101101001101000010001110000010101001001000001010111211112112111222122212111221211221122222222112222112121111211212112121221111111111111111111111111111111", "positions_angstrom": [[1.574, 8.688, 14.495], [4.583, 10.281, 6.013], [4.429, 7.022, 10.422], [7.037, 4.762, 14.519], [6.209, 9.679, 15.841], [8.204, 3.669, 9.991], [7.96, 3.932, 8.399], [3.571, 0.845, 5.255], [2.392, 4.998, 7.517], [1.166, 3.005, 12.052], [5.809, 6.826, 9.548], [8.422, 6.181, 11.809], [2.43, 1.911, 5.772], [-0.074, 2.426, 15.235], [4.463, 2.485, 10.385], [3.258, 1.893, 13.104], [4.439, 0.126, 7.616], [2.69, 3.334, 12.473], [9.932, 1.533, 7.272], [7.278, 3.558, 11.322], [8.002, 3.438, 14.188], [4.507, 8.6, 10.854], [4.771, 2.489, 8.794], [9.168, 10.085, 10.738], [3.559, 3.594, 11.113], [3.667, 1.329, 8.418], [3.169, 6.555, 9.55], [2.744, 3.464, 5.344], [8.448, 7.494, 6.57], [7.382, 9.447, 14.735], [10.045, 2.322, 16.789], [3.612, 7.319, 6.3], [2.85, 4.513, 13.581], [7.721, 10.218, 5.832], [0.664, 5.128, 5.651], [2.115, 6.365, 8.349], [6.062, 6.389, 8.039], [10.012, 1.146, 14.311], [2.249, 4.91, 5.892], [8.604, 1.15, 8.125], [9.87, 1.815, 5.668], [9.549, 3.721, 14.653], [9.902, 8.808, 10.085], [8.812, 6.527, 10.257], [9.361, 3.34, 5.33], [0.924, 1.578, 5.203], [7.606, 2.42, 7.94], [9.434, 7.773, 7.848], [8.337, 8.736, 5.53], [9.855, 7.37, 9.342], [4.711, 6.505, 7.178], [5.939, 2.652, 11.087], [7.852, 10.403, 7.444], [5.271, 7.829, 13.806], [9.651, 4.77, 6.074], [9.295, 4.494, 7.646], [0.699, 6.51, 9.124], [6.132, 10.405, 5.486], [3.072, 6.178, 5.244], [7.178, 5.125, 11.73], [4.128, 8.732, 5.714], [7.008, 7.414, 7.264], [8.808, 6.131, 5.74], [6.715, 4.896, 8.028], [2.352, 7.602, 7.31], [9.668, 5.73, 12.704], [8.712, 0.802, 5.088], [3.436, 1.128, 10.068], [2.51, 1.845, 7.399], [8.955, 0.755, 9.649], [4.597, 6.095, 11.7], [1.493, 2.594, 14.965], [8.232, 2.745, 24.632], [3.273, 7.832, 20.084], [8.311, 0.939, 20.617], [1.692, 3.762, 17.847], [1.772, 2.91, 20.439], [8.202, 4.496, 22.678], [4.099, 2.812, 15.8], [1.464, 8.738, 19.791], [0.547, 9.731, 24.705], [9.89, 4.425, 18.999], [1.029, 5.672, 16.069], [4.121, 6.242, 21.108], [4.356, 6.233, 23.162], [8.235, 9.737, 24.641], [8.199, 0.984, 22.686], [8.23, 8.126, 19.334], [5.476, 4.486, 22.865], [2.986, 2.738, 24.644], [8.205, 7.995, 22.676], [9.633, 2.684, 21.056], [0.232, 7.989, 22.876], [2.974, 4.585, 20.564], [4.254, 4.407, 19.04], [9.373, 6.302, 21.088], [2.988, 9.728, 24.632], [6.946, 7.986, 24.258], [6.94, 5.581, 20.182], [9.612, 6.241, 23.163], [6.768, 10.352, 20.3], [2.838, 6.646, 18.273], [6.94, 4.491, 24.258], [2.953, 7.967, 22.684], [6.94, 7.443, 20.644], [2.981, 1.15, 20.505], [9.612, 9.736, 23.175], [2.946, 0.99, 22.687], [2.947, 4.477, 22.678], [2.986, 6.224, 24.638], [9.612, 2.739, 23.17], [0.545, 2.739, 24.7], [0.542, 6.239, 24.696], [6.943, 0.988, 24.266], [1.534, 9.766, 17.764], [9.102, 1.407, 18.862], [0.224, 4.489, 22.879], [1.697, 0.984, 24.275], [5.796, 9.734, 24.69], [0.225, 0.986, 22.892], [8.544, 4.412, 20.535], [5.486, 2.986, 19.383], [5.791, 6.237, 24.687], [6.622, 3.171, 17.685], [8.232, 6.245, 24.629], [1.015, 5.671, 18.2], [3.316, 1.101, 15.091], [-0.07, 8.566, 14.399], [5.381, 7.935, 19.599], [1.695, 7.98, 24.269], [-0.313, 7.981, 20.265], [-0.146, 7.266, 18.333], [4.355, 2.738, 23.168], [4.339, 5.673, 15.666], [5.793, 2.744, 24.691], [4.413, 1.327, 19.012], [3.841, 9.779, 20.922], [4.364, 9.732, 23.165], [0.382, 2.566, 18.934], [5.471, 0.988, 22.881], [9.559, 9.77, 21.051], [1.696, 4.485, 24.267], [5.478, 7.983, 22.867], [2.257, 11.153, 16.617], [1.97, 7.335, 13.692], [8.829, 8.234, 17.277], [1.486, 11.292, 19.167], [7.77, 7.441, 12.65], [1.546, 5.988, 20.228], [6.828, 10.417, 17.185], [5.755, 3.938, 15.985], [7.969, 2.904, 12.652], [2.132, 8.496, 16.022], [6.131, 8.636, 12.045], [7.182, 2.806, 20.438], [8.048, 1.683, 17.108], [2.543, 4.23, 15.83], [1.151, 1.119, 12.741], [3.782, 6.365, 13.504], [9.027, 9.932, 13.65], [10.202, 10.461, 11.929], [4.912, 10.436, 15.303], [-0.137, 6.311, 14.51], [6.935, 6.969, 14.653], [7.816, 9.891, 11.672], [10.13, 9.772, 17.214], [3.575, 9.099, 18.213], [8.636, 6.841, 15.766], [3.925, 7.502, 16.772], [5.368, 9.954, 18.906], [5.932, 8.146, 16.418], [2.1, 10.127, 13.926], [7.336, 2.33, 15.182], [4.238, 2.768, 21.098]]}, "run_times": ["melt and quench of 2 cells with the learned potential PET-MAD, 64 runs (174 atoms): 3,226 to 5,689 s each on 4 vCPUs (AMD EPYC, Intel Xeon).", "r²SCAN relaxation, 127 runs (174 atoms): 132 to 1,174 s each on 16 vCPUs (AMD EPYC, Intel Xeon).", "HSE06 single point, 4 runs (174 atoms): 539 to 1,012 s each on 16 vCPUs (AMD EPYC, Intel Xeon)."]}